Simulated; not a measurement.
{"formula": "NiS", "space_group": "P6_3/mmc", "property": "the elastic constants, and the bulk, shear and Young's moduli", "method": {"name": "small strains, starting from the crystal as relaxed in LAK", "program": "VASP 6.6.1", "run_in": "LAK", "as_run": ["VASP strained the relaxed crystal, in LAK."], "in_general": "The cell is strained slightly along each independent direction, its atoms are relaxed, and the elastic constants are read from the stresses, in the ground state's own method and magnetic order. The moduli are Hill's means for a dense polycrystal at 0 K. They say how a perfect crystal gives at first, and nothing of when it yields or breaks. Our DFT code, VASP or ABINIT gives the forces and stresses, and our own scripts fit the constants to them. Outside our DFT code they also relax the atoms, and they correct VASP's stress for its cutoff."}, "notes": ["VASP strained the relaxed crystal, in LAK."], "values": {"bulk_modulus_in_GPa": 97, "shear_modulus_in_GPa": 46, "Young's_modulus_in_GPa": 119}, "structure": {"cell": {"a": 3.531, "c": 5.585}, "sites": [["Ni", "2a", 0, 0, 0], ["S", "2c", "1/3", "2/3", 0.25]], "relaxed_in": "LAK", "starting_structure": "a measured one from the Crystallography Open Database"}, "notes_on_the_results": {"notes": ["Elastic constants in GPa (atoms relaxed under strains of about 1%, x along a and y in the plane of a and b): C₁₁ = 189, C₁₂ = 75.2, C₁₃ = 51.9, C₃₃ = 151, C₄₄ = 32.4.", "A polycrystal, by Hill's mean: bulk modulus 97.3 GPa, shear modulus 45.7 GPa, Young's modulus 119 GPa, Poisson's ratio 0.30."]}, "run_times": {"this_calculation": ["The learned potential PET-OMat, finite-difference Hessian to precondition DFT's relaxation, 5 runs (4 atoms): 1 to 12 s each on 4 vCPUs (AMD EPYC), summing to 28 s.", "VASP, LAK relaxation in a fixed cell for the elastic constants, 5 runs (4 atoms, 384 k-points, spin-polarised): from 59 s (1 step) to 3.9 min (3 steps) on 16 vCPUs (Intel Xeon), summing to 11 min.", "Together these used 2.9 vCPU-hours."]}}